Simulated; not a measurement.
{"material": "amorphous Si₇₁Ca₁₉B₁₀ oxynitride with 71% N", "nominal_atomic_percent": {"B": 4.35, "Ca": 8.26, "N": 40.12, "O": 16.39, "Si": 30.88}, "how_its_cells_were_made": "The learned potential PET-MAD-S 1.6 cooled 6 melts of about 100 atoms (starting temperature 3600 to 4400 K) at 99 to 120 K/ps, with its pressure corrected to DFT's, to 45% of their starting temperature, and then to 300 K in a few ps. VASP, in r²SCAN+rVV10 without spin, then relaxed each glass's atoms and volume at 0 K. Springs kept the hot anions from pairing. So fast a quench leaves more disorder than a real glass has, and the composition may really crystallise or unmix.", "caution": "Some of these results are doubtful; see the notes after them.", "cells": 6, "density": {"method": "The volume that VASP's r²SCAN+rVV10 gave after the learned potential's quench.", "known_error": "It was 4% from the measured density (root mean square) in 45 oxide glasses and dense films.", "g_per_cm3": 2.82}, "thermal_conductivity": {"method": "Calculated by the harmonic theory of Allen and Feldman, in r²SCAN+rVV10 without spin, by our plane-wave PAW DFT code. That relaxed each cell's atoms again at its volume, to 0.003 eV/Å, and found its force constants by perturbation theory, at 500 eV and Γ. They were interpolated to 4×4×4 wavevectors, with the long-ranged forces of the Born charges. A mode's diffusivity sums its couplings to the others by the heat flux, and we gave that sum's delta function a Gaussian's standard deviation of 1.5 to 1.7 meV, which is four spacings of the lower half of the modes. The modes have Bose–Einstein statistics, and the structure is frozen at every temperature. Anharmonicity, the long free paths of sound waves, any electrons' heat and a film's interfaces are left out.", "known_error": "It usually reads low, and it failed its check on films. For about 55 bulk oxide glasses at room temperature, it gave a median 0.8 of the measured value, and 0.65 to 1.1 for eight in ten. About a quarter of those were measured as diffusivities, which we multiplied by our own heat capacities. For 19 oxide and nitride films the median was 0.8 too, but that range was 0.5 to 1.6, and it predicted the changes between one laboratory's films no better than assuming none. In–Zn and In–Ga–Zn oxides read 0.45 to 0.75, and no oxide of Hf or Zr could be checked. Other temperatures are nearly unchecked, and the cold values can be much lower still, as Si₃N₄'s was at 100 K.", "numerical_tests": "In tests on three to fourteen oxide cells each, other k-points, a higher cutoff or HSE06 moved the value at 300 K by under 2%. Twice the atoms moved Al₂O₃'s by 2%, and SiO₂'s by −1 ± 8%. VASP's force constants, with our own sum, agreed within 3% in two cells.", "at_300_k_w_per_m_k": 1.04, "its_standard_error_over_the_cells": 0.03, "by_cell_at_300_k_w_per_m_k": {"1": 0.969, "2": 0.994, "3": 0.998, "4": 1.2, "5": 1.07, "6": 1.0}, "thermal_diffusivity_at_300_k_mm2_per_s": 0.52, "by_temperature_w_per_m_k": {"100 K": 0.432, "150 K": 0.658, "200 K": 0.824, "250 K": 0.947, "300 K": 1.04, "400 K": 1.16, "500 K": 1.24, "600 K": 1.29}}, "minimum_thermal_conductivity": {"method": "Cahill and Pohl's formula, for comparison, with the speeds of sound from Voigt's averages of VASP's r²SCAN+rVV10 elastic constants. For those a learned potential proposed how the ions follow a strain.", "known_error": "For about 75 oxides and nitrides, the value at 300 K was a median 1.0 times the measured one, and 0.7 to 1.6 for eight in ten. Such cells' Young's moduli average about a fifth under the measured ones, so the speeds are probably a tenth low.", "longitudinal_and_transverse_speeds_km_per_s": [8.06, 4.55], "at_300_k_w_per_m_k": 1.4, "at_high_temperature_w_per_m_k": 1.8}, "thermodynamics": {"method": "Our harmonic sums over the same r²SCAN+rVV10 modes of our DFT code, at constant volume.", "known_error": "They weren't checked against measurements. They leave out anharmonicity, expansion, the glass transition and the configurational entropy.", "heat_capacity_j_per_g_k": {"100 K": 0.218, "150 K": 0.368, "200 K": 0.5, "250 K": 0.614, "300 K": 0.709, "400 K": 0.851, "500 K": 0.946, "600 K": 1.01}, "vibrational_entropy_at_300_k_j_per_k_and_mole_of_atoms": 12.5, "zero_point_energy_mev_per_atom": 104.0}, "vibrations": {"method": "Our sums over the same harmonic r²SCAN+rVV10 modes and Allen–Feldman diffusivities of our DFT code, with the cells pooled. A participation ratio is 1 where all atoms share a mode's energy equally.", "known_error": "They weren't checked against measurements. In four cells of various glasses, VASP's wavenumbers agreed within about 5 cm⁻¹ (root mean square). So small a cell describes the lowest band poorly, and overstates a localised mode's participation ratio.", "columns": ["per cent of the modes", "their mean diffusivity in mm²/s", "per cent of the conductivity at 300 K", "their mean participation ratio at Γ", "per cent of the infrared intensity at Γ, by the Born charges of every cell"], "by_wavenumber_per_cm": {"0 to 100": [3.0, 1.055, 10.3, 0.15, 0.4], "100 to 200": [10.8, 0.695, 23.5, 0.29, 1.8], "200 to 300": [12.5, 0.629, 22.8, 0.43, 2.1], "300 to 400": [12.8, 0.549, 18.2, 0.47, 3.9], "400 to 500": [11.2, 0.445, 11.4, 0.44, 6.3], "500 to 600": [8.0, 0.35, 5.4, 0.39, 5.4], "600 to 700": [7.6, 0.257, 3.0, 0.3, 6.4], "700 to 800": [7.7, 0.212, 2.0, 0.29, 12.2], "800 to 900": [7.5, 0.187, 1.4, 0.23, 17.8], "900 to 1000": [6.6, 0.194, 0.9, 0.18, 17.2], "1000 to 1100": [6.0, 0.214, 0.7, 0.16, 11.7], "1100 to 1200": [3.4, 0.172, 0.2, 0.09, 6.9], "1200 to 1300": [1.7, 0.139, 0.1, 0.06, 3.8], "1300 to 1400": [0.5, 0.047, 0.0, 0.03, 1.6], "1400 to 1500": [0.5, 0.029, 0.0, 0.02, 1.8], "1800 to 1900": [0.1, 0.047, 0.0, 0.02, 0.8]}}, "dielectric_response": {"method": "Perturbation theory in r²SCAN+rVV10 by our DFT code, on a shifted 2×2×2 mesh, with the ions' part from the harmonic modes at Γ. One soft mode can dominate that part in a cell, so these are medians over every cell.", "known_error": "These weren't themselves checked against measurements. In 356 oxide cells both constants were a median 2% above those of a method in VASP, whose static constant erred by about 25% against measured oxides. That one was 1.6 to 1.8 times too high for five of nine films with much La or Zr, and only 0.4 to 0.6 of the four highest measured constants, those of Nb₂O₅, SrTa₂O₆, LaLuO₃ and a bismuth borate.", "electronic_dielectric_constant": 3.55, "static_dielectric_constant": 8.92, "mean_born_charges_e": {"B": 1.89, "Ca": 2.42, "N": -2.3, "O": -1.99, "Si": 3.12}}, "notes_on_the_results": {"caution": ["In these cells, as last relaxed in r²SCAN+rVV10 by our DFT code, boron has only two neighbours within 2 Å at 2 of 26 sites. The learned potential's fast quench often leaves such atoms, which a real glass needn't have. In r²SCAN+rVV10, cells with them typically have a harmonic mode at 1,800 to 2,100 cm⁻¹, which cells without them lack."]}, "run_times": ["r²SCAN+rVV10 relaxation, perturbation theory with a field and Allen–Feldman sums in our DFT code, 6 runs (99 to 103 atoms): 327 to 417 s each on 16 vCPUs (AMD EPYC)."]}